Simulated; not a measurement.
{"title": "The residual resistivity of NbSi2 (C40) with O between the sites, 5.8 for each 100 of all its sites", "composition, at.%": {"Nb": 31.5, "Si": 63.0, "O": 5.5}, "the perfect crystal": "NbSi2 (C40), P6_222 (180)", "series": ["The residual resistivity of NbSi2 (C40) with O between the sites", "The residual resistivity of NbSi2 (C40) with defects, about 6 for each 100 of all the crystal's sites", "The residual resistivity of conductors with O between the sites, about 6 for each 100 of all the crystal's sites"], "method": "The Kubo–Greenwood formula, summed by our own script on the levels and velocities of plane-wave PAW DFT in VASP 6.6.1, in r²SCAN, PBEsol and LDA, all on structures that PBEsol relaxed at 520 eV on 2×2×2 k-points. Each method has one self-consistent run on each cell, on 8 other inequivalent k-points, at 400 eV, with a Gaussian smearing of 0.1 eV and the PBE PAW datasets O, Si and Nb_pv. The runs have no spin, and no moments were tried. A periodic cell conducts perfectly by itself, so each one's conductivity, as a mean over directions, was summed with an added scattering rate η of 0.1 to 0.5 eV (a Lorentzian's half width), and fitted to 1/(ρ + aη) + cη. The result is the cells' mean ρ, and the extrapolation is our own. The atoms are at rest, so it leaves out phonons, as well as grain boundaries, surfaces, spin–orbit coupling and localisation beyond the cell.", "structures found by": "Three supercells of different shapes each had 63 Nb and 126 Si sites. In each, 11 O atoms were put at random, but at least 2.45 Å apart, on images of one place. That place is the lowest that the learned potential PET-MAD found for a lone one, by relaxing it from 8 holes and points between neighbours. Each cell was shaken and relaxed on PET-MAD, and PBEsol then relaxed its atoms and its cell. The disorder is frozen in, and wasn't annealed. We didn't calculate whether the crystal would hold so much, or would hold it in this form, so a real film may instead have other defects, clusters or a second phase.", "our tests": "We compared about 680 of our results with about 3 defects for each 100 sites, in PBEsol, with the dilute limit by another method and program, which they needn't match exactly. In hosts with ample carriers, about 530 defects with no spin gave a median of 0.99 times that limit, with four fifths between 0.78 and 1.22 times, and all between 0.3 and 2.5. Another 70 weak scatterers, whose limit is under 5 µΩ·cm, gave 0.8 to 2.3 times, and 34 that were run with spin 0.2 to 1.9. In semimetals and other hosts with few carriers, 46 gave 0.1 to 3.3 times. That leaves out the cases that we call unresolved and ten whose guests lay in another place, and no larger amount was compared. The functionals share these errors, so their spread is no bound on them.", "lab check": "This method narrowly passed its lab check on crystals. r²SCAN (or PBEsol, for three with moments) was off by a factor of 1.32 on average, where our limit for passing is 1.35, against the measured residual resistivities of 21 crystals with 2 to 26% of vacancies or solutes. It gave 0.6 to 1.3 times the measured value, but 3.5 times for one nitride whose perfect crystal is unstable. It put in the right order all ten pairs that differ only in amount, and whose measured values differ by over 20%. None had interstitials or exchanged atoms, and none was of NiAl, TiN, Ru, Mo, Rh or Ir.", "results": {"r²SCAN": {"the residual resistivity, in µΩ·cm": 207, "the same from each cell alone, µΩ·cm": [209, 233, 180], "the same from η of 0.2 to 0.6 eV, µΩ·cm": 221, "the same for the perfect crystal, which should give zero, µΩ·cm": 6.4, "states at the Fermi level, per eV and atom": 0.29, "the perfect crystal's states there": 0.37}, "PBEsol": {"the residual resistivity, in µΩ·cm": 199, "the same from each cell alone, µΩ·cm": [203, 223, 172], "the same from η of 0.2 to 0.6 eV, µΩ·cm": 212, "the same for the perfect crystal, which should give zero, µΩ·cm": 7.4, "states at the Fermi level, per eV and atom": 0.32, "the perfect crystal's states there": 0.4}, "LDA": {"the residual resistivity, in µΩ·cm": 201, "the same from each cell alone, µΩ·cm": [205, 225, 173], "the same from η of 0.2 to 0.6 eV, µΩ·cm": 214, "the same for the perfect crystal, which should give zero, µΩ·cm": 7.4, "states at the Fermi level, per eV and atom": 0.32, "the perfect crystal's states there": 0.4}}, "the methods' range, as % of their mean": 4, "the resistivity over the number of defects for each 100 of all the sites, µΩ·cm": {"r²SCAN": 36, "PBEsol": 34, "LDA": 35}, "each element's rough share of the states at the Fermi level within the atoms' spheres, in r²SCAN, %": {"Nb": 84, "Si": 14, "O": 2}, "the relaxed cells, in PBEsol": {"density, g/cm³": 5.63, "the perfect crystal's density, g/cm³": 5.71, "swelling over the perfect crystal with as many sites, % by volume (unsure by 0.5 points or more)": 3.4, "a guest's mean number of host atoms within 1.25 times its distance from the second nearest": {"Si": 2.0, "Nb": 0.2}, "the largest principal strain of any cell against the perfect crystal, at equal volumes, % (unsure by up to 2 points)": 0.6, "rms move of the atoms from their sites, Å": 0.16, "shortest and typical distance from an atom of the first element to the nearest of the second, Å": {"O–O": [2.35, 3.48], "O–Nb": [2.04, 2.3], "O–Si": [1.65, 1.69], "Nb–Nb": [3.04, 3.24], "Nb–Si": [2.34, 2.61], "Si–Si": [2.3, 2.55]}}, "the first cell": {"vectors, Å": [[-12.057, 4.167, 0.016], [2.441, 4.202, -13.363], [-7.237, -12.534, -6.643]], "atoms, Å": [["O", -13.11, -3.92, -6.28], ["O", -11.48, -3.3, -4.37], ["O", -7.84, -3.04, -8.94], ["O", -6.09, -8.32, -13.33], ["O", -10.8, -0.35, -7.02], ["O", -6.71, 5.1, -11.12], ["O", -6.19, 4.21, -13.35], ["O", -10.15, -9.27, -11.14], ["O", -0.68, -1.08, -4.4], ["O", -10.71, -8.32, -13.31], ["O", -10.22, 0.95, -8.89], ["Si", -9.57, -1.47, -16.63], ["Si", -13.3, -0.65, -14.41], ["Si", -13.3, -5.28, -5.28], ["Si", -12.03, -2.84, -16.63], ["Si", -8.36, -3.49, -14.47], ["Si", -13.28, -7.76, -5.57], ["Si", -7.18, -5.58, -10.0], ["Si", -10.9, -4.95, -7.82], ["Si", -8.31, -4.79, -12.22], ["Si", -9.62, -6.93, -9.99], ["Si", -5.92, -7.7, -7.73], ["Si", -8.33, -7.49, -12.15], ["Si", -4.77, -1.34, -16.64], ["Si", -8.5, -0.65, -14.5], ["Si", -8.33, -4.96, -5.43], ["Si", -7.19, -2.84, -16.67], ["Si", -3.54, -3.49, -14.46], ["Si", -8.46, -7.7, -5.51], ["Si", -9.62, -1.4, -10.05], ["Si", -13.38, -0.71, -7.8], ["Si", -10.77, -0.66, -12.18], ["Si", -12.0, -2.85, -10.08], ["Si", -8.54, -3.7, -7.55], ["Si", -10.85, -3.52, -12.23], ["Si", -9.65, -1.37, -3.3], ["Si", -10.93, 3.54, -14.44], ["Si", -10.81, -0.81, -5.38], ["Si", -12.38, -2.65, -3.08], ["Si", -5.95, 0.62, -14.47], ["Si", -10.57, -3.63, -5.76], ["Si", -14.45, -1.33, -10.0], ["Si", -6.0, -4.92, -7.78], ["Si", -3.52, -4.82, -12.25], ["Si", -4.77, -7.04, -10.01], ["Si", -13.12, -3.44, -7.93], ["Si", -15.61, -3.47, -12.19], ["Si", -14.56, -1.29, -3.3], ["Si", -3.63, -0.66, -14.45], ["Si", -3.6, -4.83, -5.55], ["Si", -2.4, -2.82, -16.66], ["Si", -10.81, 0.61, -14.36], ["Si", -15.74, -3.49, -5.48], ["Si", -4.77, -1.31, -10.03], ["Si", -8.28, -0.68, -7.75], ["Si", -5.94, -0.64, -12.27], ["Si", -6.92, -2.65, -10.32], ["Si", -3.59, -3.51, -7.81], ["Si", -5.98, -3.57, -12.34], ["Si", -4.84, -1.35, -3.34], ["Si", -5.94, 3.16, -14.69], ["Si", -6.03, -0.72, -5.57], ["Si", -7.23, -2.89, -3.33], ["Si", -1.16, 0.68, -14.45], ["Si", -6.1, -3.54, -5.58], ["Si", -7.23, 2.78, -10.0], ["Si", -10.99, 3.68, -7.75], ["Si", -8.58, 3.44, -12.24], ["Si", -9.42, 1.56, -10.27], ["Si", -5.98, 0.67, -7.83], ["Si", -8.47, 0.6, -12.32], ["Si", -7.24, 2.83, -3.31], ["Si", -10.84, 3.56, -0.97], ["Si", -8.44, 3.5, -5.5], ["Si", -9.64, 1.25, -3.3], ["Si", -5.94, 0.65, -1.12], ["Si", -8.63, 0.66, -5.57], ["Si", -12.12, 2.89, -10.04], ["Si", -3.74, -0.64, -7.82], ["Si", -1.18, -0.63, -12.25], ["Si", -2.43, -2.84, -10.05], ["Si", -11.2, 1.15, -7.55], ["Si", -13.3, 0.68, -12.21], ["Si", -11.83, 2.68, -2.99], ["Si", -3.66, -0.69, -1.12], ["Si", -1.46, -0.48, -5.81], ["Si", -2.48, -2.84, -3.3], ["Si", -8.49, 4.87, -14.41], ["Si", -13.39, 0.66, -5.57], ["Si", -2.4, 2.92, -10.02], ["Si", -6.18, 3.54, -7.81], ["Si", -3.48, 3.5, -12.24], ["Si", -4.82, 1.35, -10.06], ["Si", -1.16, 0.81, -7.88], ["Si", -3.66, 0.69, -12.25], ["Si", -9.37, -9.89, -9.74], ["Si", -13.31, -9.07, -7.78], ["Si", -4.17, 3.2, -5.57], ["Si", -4.85, 1.29, -3.32], ["Si", -1.12, 0.64, -1.11], ["Si", -3.75, 0.61, -5.56], ["Si", -12.0, -5.45, -16.67], ["Si", -15.64, -4.82, -14.38], ["Si", -13.19, -4.77, -18.89], ["Si", -7.51, 5.77, -9.74], ["Si", -10.83, -7.31, -14.7], ["Si", -5.49, 5.2, -12.23], ["Si", -12.04, -5.5, -10.03], ["Si", -15.66, -4.83, -7.69], ["Si", -13.18, -4.82, -12.21], ["Si", -14.47, -7.05, -9.98], ["Si", -10.73, -7.75, -7.78], ["Si", -13.37, -7.64, -12.17], ["Si", -9.66, 7.12, -9.99], ["Si", -8.43, -9.0, -14.45], ["Si", 1.3, 3.54, -12.24], ["Si", 0.01, 1.4, -10.04], ["Si", -8.43, 4.81, -7.68], ["Si", -10.92, 4.86, -12.2], ["Si", -16.77, -5.51, -9.82], ["Si", -8.42, -9.0, -7.66], ["Si", -5.95, -9.27, -11.92], ["Si", -7.16, -11.15, -9.94], ["Si", -15.58, -7.68, -7.72], ["Si", -10.88, 4.93, -5.53], ["Si", -14.44, -1.3, -16.65], ["Si", -6.06, -4.8, -14.49], ["Si", -5.95, -9.01, -5.52], ["Si", -4.71, -6.95, -16.75], ["Si", -13.19, -3.49, -14.43], ["Si", -15.68, -3.49, -18.85], ["Si", -7.2, -5.48, -16.71], ["Si", -10.87, -4.78, -14.43], ["Si", -8.3, -4.84, -18.91], ["Si", -9.53, -7.01, -16.74], ["Si", -5.96, -7.35, -14.72], ["Si", -1.17, 4.85, -12.3], ["Nb", -15.66, -6.28, -5.5], ["Nb", -10.84, -2.08, -14.43], ["Nb", -9.61, -4.16, -16.67], ["Nb", -10.81, -6.23, -12.21], ["Nb", -8.39, -6.29, -7.75], ["Nb", -7.19, -8.35, -9.92], ["Nb", -10.82, -6.34, -5.54], ["Nb", -6.01, -2.07, -14.48], ["Nb", -4.79, -4.16, -16.68], ["Nb", -13.23, -2.07, -12.22], ["Nb", -10.85, -2.21, -7.88], ["Nb", -9.61, -4.18, -10.02], ["Nb", -13.36, -2.02, -5.48], ["Nb", -8.42, 2.08, -14.44], ["Nb", -7.21, -0.01, -16.67], ["Nb", -5.97, -6.26, -12.24], ["Nb", -3.62, -6.25, -7.77], ["Nb", -14.42, -4.2, -9.96], ["Nb", -6.01, -6.28, -5.52], ["Nb", -1.2, -2.07, -14.45], ["Nb", -12.08, -0.01, -16.59], ["Nb", -8.42, -2.07, -12.29], ["Nb", -6.02, -2.11, -7.8], ["Nb", -4.81, -4.2, -10.04], ["Nb", -8.41, -2.11, -5.54], ["Nb", -3.58, 2.09, -14.48], ["Nb", -4.85, -4.17, -3.32], ["Nb", -10.88, 2.11, -12.25], ["Nb", -8.49, 2.13, -7.75], ["Nb", -7.21, 0.06, -10.07], ["Nb", -10.88, 2.29, -5.4], ["Nb", -8.47, 2.12, -1.14], ["Nb", -7.25, -0.01, -3.36], ["Nb", -3.61, -2.08, -12.26], ["Nb", -1.33, -2.0, -7.83], ["Nb", -12.08, 0.02, -10.02], ["Nb", -3.69, -2.09, -5.59], ["Nb", 1.21, 2.1, -14.41], ["Nb", -12.1, -0.01, -3.31], ["Nb", -6.04, 2.07, -12.25], ["Nb", -3.65, 2.09, -7.87], ["Nb", -2.43, 0.07, -10.02], ["Nb", -6.21, 2.0, -5.58], ["Nb", -10.82, -10.48, -7.76], ["Nb", -2.42, -0.04, -3.33], ["Nb", -8.45, 6.28, -12.21], ["Nb", -13.26, -6.24, -14.41], ["Nb", -4.8, 4.17, -9.99], ["Nb", -15.68, -6.25, -12.15], ["Nb", -13.2, -6.39, -7.84], ["Nb", -12.1, -8.31, -9.91], ["Nb", -1.18, 2.12, -12.24], ["Nb", 1.18, 2.16, -7.8], ["Nb", -9.67, 4.24, -9.97], ["Nb", -1.21, 2.11, -5.57], ["Nb", -18.05, -6.28, -7.69], ["Nb", -9.65, 4.16, -3.25], ["Nb", -5.97, -6.25, -18.89], ["Nb", -15.64, -2.08, -14.45], ["Nb", -14.43, -4.14, -16.65], ["Nb", -10.68, -6.19, -18.9], ["Nb", -8.43, -6.2, -14.48], ["Nb", -7.21, -8.32, -16.7]]}, "run_times": ["relaxations with the learned potential PET-MAD, and not DFT, 5 runs (55 to 200 atoms): 27 to 64 s each on 4 vCPUs (AMD EPYC, Intel Xeon).", "PBEsol relaxation, in VASP, 6 runs (189 to 200 atoms): 789 to 6,528 s each on 32 vCPUs (AMD EPYC, Intel Xeon).", "r²SCAN single point with optical matrix elements, in VASP, 6 runs (189 to 200 atoms): 1,910 to 4,622 s each on 32 vCPUs (AMD EPYC, Intel Xeon).", "PBEsol single point with optical matrix elements, in VASP, 6 runs (189 to 200 atoms): 1,223 to 2,667 s each on 32 vCPUs (AMD EPYC).", "LDA single point with optical matrix elements, in VASP, 6 runs (189 to 200 atoms): 1,162 to 2,288 s each on 32 vCPUs (AMD EPYC, Intel Xeon)."]}